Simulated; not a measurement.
{"film": "amorphous In–Ge oxide (In:Ge = 5:1)", "defect": "an oxygen vacancy", "series": "Oxygen vacancies in amorphous In–Ge oxide (In:Ge = 5:1), from site to site", "method": "Plane-wave PAW DFT in our DFT code, at the one k-point (¼, ¼, ¼) and at the film's own fixed lattice. r²SCAN found the structures, with the middle of a smooth cutoff at 330 eV in the searches and then at 540 eV. HSE06, DD-PBE0 and HISS are single points at those structures, at 510 eV. DD-PBE0 has 1/ε∞ = 0.26 of exact exchange, by the film's calculated ε∞, and HISS is a double range-separated hybrid. An even number of electrons was relaxed without spin, and then tested for a lower magnetic state in r²SCAN, but in the hybrids only at saddles with a narrow gap. \"HSE06, relaxed\" is no single point, but has each structure converged again in HSE06. At each charge DFT relaxed starting structures about the site, and for a full shell that stayed there a learned potential proposed more. The lowest form at the site was taken, which needn't be the lowest in the cell. Where hops were searched, it then settled, step by step, into any lower minimum that it reaches with its electrons kept, either over less than 0.2 eV or, if that minimum is no hop away, by a way no higher than its lowest hop. Values are for the settled form unless they say otherwise. A vacancy lies at that O site of the perfect film which is left over when all O are matched to those by the least movement, so it can move while trapped electrons stay on some of the same metals. An ionised one often settles at another site, and its main level then includes that move. Annealing, which wasn't done, would let an ionised one find lower sites and the glass close up further about it, and so raise its levels. Where no other start held two electrons, some moved metals or an O by 1 to 3 Å to make room for them, and how fast such a form arises is unknown. A formation energy has the Fermi level at the conduction edge, counts O from ½O₂ and H from ½H₂ at rest, and has Kumagai and Oba's correction for a charge's images. A level (q/q′) is the Fermi level at which those charges tie. Levels are counted from the same method's conduction edge in the perfect cell, with its atoms at rest, so a negative one is in the gap and a positive one in the band. That edge is at Γ, from a 2×2×2 mesh. Electrons that spread over more than a quarter of the atoms are the band's, and give no value. Atoms' shares and charges, lengths and harmonic wavenumbers are r²SCAN's. A free energy adds the ideal gas and three modes for each atom that comes or goes, and no other change in the film's vibrations or edges. To see whether the glass itself had relaxed, each full shell's form was undone, with any missing O put back in the best of up to 25 holes. A form one hop away wasn't, and may include such a gain. It's the end of one of the lowest few hops, and others may end lower. A metal counts as bonded to O and to H within 2.65 and 2.45 Å for In and 2.35 and 2.1 Å for Ge. A bond to O is broken or made if it passes that by 0.15 Å on both sides. Coordinates are in Å from the O, the vacant site, the H or the middle of two H.", "film's_making": "The film is modelled by 6 cubic and periodic cells of 155 atoms, with no surface and no hydrogen of their own. They're fully oxidised (In at +3, Ge at +4), so no cation dopes them, and they have no carriers. A learned potential cooled each from a melt, at 30 K/ps from 1,900 to 700 K, at no pressure. Its cations began mixed at random, and cells so small can't show whether they would separate. 1 more of this film's cells was dropped for beginning to crystallise. r²SCAN relaxed the cells to zero pressure, though a cube keeps a shear stress, mostly of 1 to 2 GPa, and aged them: it put a vacancy (neutral, and +2) or a proton at each O, or a hydride beside each metal atom, relaxed, undid that and relaxed again, and kept forms that were over 0.04 eV lower with no O–O or metal–metal bond. A wider search can still find lower ones. A sputtered or ALD film isn't made so, and its structure may differ.", "known_errors": "A random sample of defects was repeated, across some tens of amorphous oxides of In or Sn with various other cations. At the same structures, 34 r²SCAN levels differed in VASP by 0.03 eV, and 70 formation energies by 0.05 (root mean squares; 2 and 4% of the gap). From each method's conduction edge, 136 levels lay on average 0.53 eV higher in r²SCAN than in the RPA with G₀W₀'s edge, and 0.38 higher in HSE06 (20 and 14% of G₀W₀'s gap). DD-PBE0's and HISS's differed from the RPA's by 2 and 4% of it (root mean squares), though their gaps are 19 and 23% wider. None of those was a one-electron level, or that of a hydroxyl's own search. The following tests are of the same methods in amorphous In–Ga–Zn oxides, and not in this film. At 34 sites r²SCAN's search was repeated with twice the effort and another seed. Of their 60 forms, 49 kept their energy within 0.05 eV. Seven came out lower, by up to 0.4 eV (about 30% of r²SCAN's gap), and four higher, by up to 0.75. Forms in five compositions were relaxed again in cells eight times as large, in r²SCAN at the lower cutoff and with no new search. Some bare vacancies then gave their electrons to the band, and fell by 0.4 to 1.5 eV (30% of r²SCAN's gap or more), so the small cell can hold forms that a film wouldn't. They were all three neutral ones whose filled level lay within 0.3 eV of the conduction edge, three of 13 from there to 0.7, and seven of nine at +1 within 0.6, but none of 13 deeper forms. With electrons kept at the defect, 39 levels moved by 0.05 eV (root mean square; 4% of that gap), and 81 formation energies by 0.06, but 20 others, in which more than five atoms move over 0.5 Å, by 0.18 (15%). Where the ionised vacancy barely stays at its site, how far it settles depends on the search. ", "lab_check": "Nothing that this method gives for defects in this film has been checked against measurements. Against six measured amorphous oxides with Sn or Mg, HSE06's gaps were on average 31% too narrow, and HISS's and DD-PBE0's 12 and 15% off (root mean squares). What follows is of the same method in oxides of In, Ga and Zn alone. We found no measured thermodynamic level or formation energy of this defect in an amorphous film, so those and their trends with composition are unchecked. In crystalline ZnO, each method makes the vacancy deep, with no stable +1 charge, as is observed. Its filled level's depth there was 32% (1.0 eV) less than its absorption peak's energy in HSE06, which misses our bar of 0.8 eV, and 9 to 11% less in DD-PBE0 and HISS. With no bar set, 53 neutral vacancies' filled levels in amorphous InGaZnO₄ were compared with the mean optical depths of states in two sorts of transistor, which were put down to vacancies only by comparison with DFT. On average HSE06's were 17 and 31% too shallow, DD-PBE0's 36 and 13% too deep, and HISS's within 15%. HSE06's gap of amorphous InGaZnO₄ is 21% under measured ones, and DD-PBE0's and HISS's are 8 to 9% over.", "cell": {"atoms": "In50 Ge10 O95", "side_Å": 12.62, "film's_density_g/cm³": 6.45}, "site": "cell 1, site 113 (In2Ge), an O that was chosen at random, apart from its cell's others", "that_O_in_the_perfect_film": {"its_metals_(and_how_many_O_each_has)": "Ge at 1.72 Å (4 O), In at 2.08 Å (5 O), In at 2.22 Å (5 O)", "Bader_charge_e": -1.29, "electron's_potential_energy_over_the_mean_at_O_eV": -0.36, "atoms_within_3.5_Å_xyz": "O 0.00 0.00 0.00; Ge 0.15 -1.64 0.48; In -1.84 0.92 -0.36; In 1.60 1.48 -0.41; O -0.25 2.49 -0.54; O 0.82 -2.54 -0.87; O 0.06 1.93 2.10; O 1.16 -1.79 1.92; O 2.87 -0.26 -0.26; O -1.39 -2.48 0.57; O -2.20 -0.04 2.25; O 1.56 1.31 -2.53; O -3.26 -0.61 -0.51; Ge -0.95 0.91 3.11; O -0.88 0.17 -3.31"}, "cell's_gap_eV": {"r²SCAN": 1.35, "HSE06": 2.33, "DD-PBE0": 3.12, "HISS": 3.3, "HSE06, relaxed": 2.38}, "calculated_static_permittivity_in_the_correction": 15.0, "charges": [{"charge": "+2", "starting_structures": "28, of which 8 went to another place or bonding", "has_settled_at_another_O_site": {"its_metals_(and_how_many_O_each_has)": "Ge at 1.76 Å (4 O), In at 2.09 Å (6 O), In at 2.10 Å (6 O)", "Bader_charge_e": -1.32, "electron's_potential_energy_over_the_mean_at_O_eV": -0.11}, "from_the_chosen_site_Å": 2.81, "film's_change": {"furthest_move": "O by 2.46 Å", "move_over_0.5_Å": "4 O, 5 In and 1 Ge", "bonds_broken": "11 In–O", "bonds_made": "8 In–O and 1 Ge–O"}, "atoms_within_3.5_Å_xyz": "In -1.43 -1.44 0.12; In 2.00 0.24 -0.78; O 0.59 0.92 -2.05; O -0.75 2.30 0.51; Ge -1.14 1.36 1.92; O -0.32 -1.96 1.79; O -2.28 0.10 1.42; O 2.50 -0.41 1.06; O -2.39 -0.41 -1.43; O 0.28 0.81 2.79; O -0.59 -2.60 -1.43; O 2.15 2.25 0.55; O 2.21 -1.71 -1.61; In 1.83 -2.25 1.63; In -1.29 0.75 -3.00", "formation_energy_eV": {"r²SCAN": 1.84, "HSE06": 2.0, "DD-PBE0": 2.71, "HISS": 3.17, "HSE06, relaxed": 2.04}, "of_which_the_images'_correction_in_r²SCAN_eV": 0.27, "formation_energy_at_the_chosen_site,_before_it_settles_eV": {"r²SCAN": 1.96, "HSE06": 2.19, "DD-PBE0": 2.9, "HISS": 3.43, "HSE06, relaxed": 2.21}}, {"charge": "+1", "starting_structures": "2, of which 1 gave electrons to the conduction band", "trapped_electrons": {"of_the_highest_filled_level": "Ge with 3 O has 27% (and gains 0.69 e)"}, "film's_change": {"furthest_move": "O by 0.59 Å", "move_over_0.5_Å": "1 O", "bonds_made": "1 In–O"}, "trapped_electrons'_Kohn–Sham_level_eV": {"r²SCAN": -1.21, "HSE06": -1.94, "DD-PBE0": -2.7, "HISS": -2.78, "HSE06, relaxed": -1.84}, "formation_energy_eV": {"r²SCAN": 3.27, "HSE06": 3.42, "DD-PBE0": 3.79, "HISS": 4.27, "HSE06, relaxed": 3.44}, "of_which_the_images'_correction_in_r²SCAN_eV": 0.08}, {"charge": "0", "starting_structures": "26, of which 4 gave electrons to the conduction band", "trapped_electrons": {"of_the_highest_filled_level": "Ge with 3 O has 22% (and gains 0.95 e), In with 4 O has 8% (and gains 0.25 e)", "closest_of_those_metals": "Ge–In at 2.71 Å, against 3.35 in the perfect film"}, "film's_change": {"furthest_move": "In by 0.51 Å", "move_over_0.5_Å": "1 In", "bonds_made": "1 In–O"}, "atoms_within_3.5_Å_xyz": "Ge -0.13 -1.32 0.41; In -1.69 0.74 -0.39; O -0.05 2.16 -0.40; O 0.64 -2.28 -0.91; O 0.96 -1.70 1.84; In 1.99 1.76 -0.61; O 0.06 1.81 2.18; O 2.85 -0.20 -0.26; O -1.48 -2.54 0.58; O -2.26 -0.11 2.33; Ge -0.64 3.13 1.06; O 1.63 1.31 -2.65; O -0.85 0.16 -3.27; O -3.30 -0.63 -0.54; Ge -1.00 0.85 3.17", "trapped_electrons'_Kohn–Sham_level_eV": {"r²SCAN": -0.9, "HSE06": -1.58, "DD-PBE0": -2.33, "HISS": -2.29, "HSE06, relaxed": -1.61}, "formation_energy_eV": {"r²SCAN": 2.61, "HSE06": 2.5, "DD-PBE0": 2.53, "HISS": 2.92, "HSE06, relaxed": 2.5}}], "level_(+2/0)_from_the_conduction_edge_eV": {"r²SCAN": 0.39, "HSE06": 0.25, "DD-PBE0": -0.09, "HISS": -0.12, "HSE06, relaxed": 0.23}, "stable_charge_at_the_conduction_edge,_before_any_hop": {"r²SCAN": "+2", "HSE06": "+2", "DD-PBE0": "0", "HISS": "0", "HSE06, relaxed": "+2"}, "those_methods_agree_on_it": false, "levels_with_every_charge_at_the_chosen_site_eV": {"(+2/0)": {"r²SCAN": 0.32, "HSE06": 0.16, "DD-PBE0": -0.19, "HISS": -0.25, "HSE06, relaxed": 0.15}, "(+2/+1)": {"r²SCAN": 1.31, "HSE06": 1.23, "DD-PBE0": 0.89, "HISS": 0.85, "HSE06, relaxed": 1.23}, "(+1/0)": {"r²SCAN": -0.66, "HSE06": -0.92, "DD-PBE0": -1.26, "HISS": -1.35, "HSE06, relaxed": -0.94}}, "correlation_energy_U_there,_the_second_electron's_level_less_the_first's_eV": {"r²SCAN": -1.97, "HSE06": -2.14, "DD-PBE0": -2.16, "HISS": -2.2, "HSE06, relaxed": -2.18}, "notes": ["At charge +2, the film doesn't go back once the defect is undone, but in r²SCAN stays 0.06 eV over where it began.", "At charge +1, the program warns of unconfirmed_state in relaxed HSE06."], "note_on_the_runs": "A run of rough relaxations has up to four, with the time of all and the steps of the longest.", "run_times": ["rough r²SCAN relaxations of a search, in our DFT code, 33 runs (154 to 155 atoms): 82 to 1,889 s each on 4 vCPUs (AMD EPYC, Intel Xeon).", "relaxations with a learned potential, and not DFT, 2 runs (154 atoms): 4 to 6 s each on one shared H100.", "r²SCAN relaxation and single point, in our DFT code, 7 runs (154 to 155 atoms): 173 to 625 s each on 8 vCPUs (AMD EPYC, Intel Xeon).", "single points in HSE06, DD-PBE0, HISS, with the search for lower states, in our DFT code, 5 runs (154 to 155 atoms): 37 to 144 s each on one H100.", "HSE06 relaxation and single point, in our DFT code, 5 runs (154 to 155 atoms): 21 to 67 s each on one H100.", "the molecule O₂ in each method, in our DFT code (2 atoms): 46 s on one H200.", "r²SCAN force constants by finite differences, in our DFT code (155 atoms): 194 s on 8 vCPUs (AMD EPYC).", "single points in r²SCAN, HSE06, DD-PBE0, HISS, with the search for lower states, in our DFT code (155 atoms): 102 s on one H100.", "single points in HSE06, with the search for lower states, in our DFT code (155 atoms): 1,485 s on 32 vCPUs (Intel Xeon)."]}